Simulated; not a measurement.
{"material": "amorphous Al₀.₉B₀.₁O₁.₅ on 4H-SiC", "family": "amorphous insulators on GaN and silicon carbide", "design": {"channel": "4H-SiC", "host": "Al", "guest": "B", "share": 0.1, "nitrogen": 0}, "what": "band alignment of amorphous Al₀.₉B₀.₁O₁.₅ on 4H-SiC(0001)", "method": "The line-up is the mean of 10 stacks in r²SCAN, and the insulator's edges are the median of 6 vibrating cells in dielectric-dependent PBE0. All were quenched with the learned potential PET-MAD. The channel's edges are HSE06's, with spin–orbit coupling. The code is our DFT code, but for the channel's lattice and spin–orbit shift and the permittivity, which are VASP's. The interfaces are abrupt, with no interlayer. A stack has a gap if r²SCAN gives it over 0.3 eV at its one k-point. The others are averaged in, and the barriers are unsound if they are the majority. VASP is version 6.6.1, in our patched build r9 for the channel, and our patched build r10 for the permittivity. Stacks and cells of the glass are tested by their structures, with limits of our own, and those that fail are left out of the means. A stack fails if no chain of bonds leads through its insulator, if it holds a molecule of N₂, or if it partly crystallised. A cell of the glass fails for either of the last two reasons, and also counts as partly crystallised if neighbouring cations' bond-order vectors q₆ overlap by over 0.5 on average. One with a bond between two anions is also run in r²SCAN on 2×2×2 k-points, and fails unless it has a gap of at least 0.5 eV there. Any that fail several tests are counted under only one. The method's own check against measurements was made without these tests. In 1 of the 6 cells of the glass that count, the relaxation stopped with a force of over 0.1 eV/Å left. The largest is 0.22 eV/Å. PET-MAD gives forces in two ways, as the gradient of its energy and by a quicker direct prediction, which needn't agree with it. The glass alone was quenched with the gradient. The stacks, and the glasses in the method's own check against measurements, were quenched with the direct forces. On average, the middles of the stacks' films are 90% as dense as the glass. The optical permittivity is from r²SCAN in VASP.", "check_against_measurements": {"summary": "Barriers for holes were compared with 18 photoemission values from three groups, mostly of simple oxides on GaN. A change of insulator within one group's values was 0.63 eV off, against 1.03 eV for predicting no change, but among the metal oxides alone it was hardly better than predicting no change. Barriers for electrons failed the same check (1.6 eV off, no better than no change), and oxynitrides, the interface's own dipole and the other properties are unchecked.", "properties": {"barrier for holes": {"bar": "missed, with an error in a change of 0.63 eV, where 0.5 was allowed and predicting no change gives 1.03", "least_change_taken_as_resolved": "0.65 eV"}}, "failed": {"barrier for electrons": "an error in a change of 1.63 eV, against a bar of 0.50 and 1.60 for predicting no change"}}, "known_limit": "Against 12 measured cases on GaN and SiC, ten of this method's conduction edges were within about 0.8 eV, as often high as low. MgO's was about 3 eV too low, and that of an oxide of Al and Ti 1.5 eV too high. So a change in the barrier for electrons between insulators was no better than predicting none.", "caveats": ["By our own rule, a cell is partly crystallised if its cations' strongest Bragg peak is over half a perfect crystal's. Glassy ones have 0.15 to 0.4 of it, and some lie between.", "The hybrid's gaps of these glasses can miss those of real films by about 2 eV either way. Silica's is 9.9 eV against a measured 8.9 (Afanas'ev and Stesmans, 2000), and MgO's barriers on GaN are 2.3 eV for holes and 0.1 for electrons, against a measured 1.2 and 2.8 (Supardan and colleagues, 2019)."], "against_photoemission": "This very pair wasn't compared. In the check's Al₂O₃ on 4H-SiC, the insulator's conduction edge over the channel's valence edge is 0.82 eV below one group's measured value, and the barrier for holes is 0.71 eV above one group's measured value. This design may miss by another amount.", "percent_of_stacks_with_a_gap": 100.0, "channel_gap_ev": 3.137, "values": {"electron_barrier_ev": 1.148, "hole_barrier_ev": 2.965, "insulator_gap_ev": 7.25, "density_g_cm3": 2.873, "optical_permittivity": 2.635}, "standard_errors_of_sampling": {"electron_barrier_ev": 0.15, "hole_barrier_ev": 0.168, "insulator_gap_ev": 0.145, "density_g_cm3": 0.04, "optical_permittivity": 0.028}, "tests_of_the_structures": {"stacks": {"calculated": 10, "passed": 10}, "cells_of_the_glass": {"calculated": 6, "passed": 6}}, "definitions": "The barrier for holes is the channel's valence edge less the insulator's, and that for electrons is the insulator's conduction edge less the channel's. By our own rule, the glass's valence edge passes over one filled level for every 20 anions, which in oxides usually puts it 0.2 to 0.7 eV under the highest, and with nitrogen can put it further. Its conduction edge passes over up to as many empty levels that are spread over fewer than ten atoms.", "run_times": ["r²SCAN and HSE06 on the channel's crystal in our DFT code (8 atoms): 8 s on 16 vCPUs (Intel Xeon).", "melt and quench of the insulator on the channel with PET-MAD, 10 runs (300 atoms): 664 to 3,143 s each on 16 vCPUs (AMD EPYC, Intel Xeon).", "r²SCAN relaxation of the stack in our DFT code, 10 runs (396 atoms): 184 to 612 s each on 16 vCPUs (Intel Xeon).", "melt, quench and vibrations of the glass with PET-MAD, on its energy's gradient, 6 runs (125 atoms): 2,302 to 2,763 s each on 4 vCPUs (Intel Xeon).", "r²SCAN relaxation of the glass in our DFT code, 6 runs (125 atoms): 139 to 656 s each on 16 vCPUs (AMD EPYC).", "levels of the glass in our DFT code, once with HSE06 and twice with dielectric-dependent PBE0, 6 runs (125 atoms): 129 to 188 s each on 16 vCPUs (AMD EPYC)."]}